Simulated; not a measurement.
{"material": "amorphous SiO₂/largely crystalline HfO₂ with an oxide layer of 75% Li and 25% V", "family": "dipole layers between amorphous silica and largely crystalline hafnia", "design": {"dopant": "V", "codopant": "Li", "share": 75}, "added_cations_1e14_per_cm2": {"Li": 5.44, "V": 1.81}, "method": "Learned potentials made this structure. NEP89 quenched the two films, and PET-MAD relaxed them, and then, with every mass set to 25 u, melted the middle of the stack at 5000 K, held it at 3200 K for 4.5 ps, cooled it to 1400 K in 9 ps and then to 100 K, and relaxed it. r²SCAN at 500 eV (PAW, Γ point, dipole correction) then relaxed it for up to 12 steps, towards 0.12 eV/Å. Atoms tagged 0 stayed where the potentials put them, and those tagged 2 moved as one body. The undoped stacks' and crystalline oxides' values were calculated beforehand in the DFT code, with the same PAW files. A threshold shift is the vacuum step of a blank, which is the same stack with a layer of HfO₂, less this stack's.", "check_against_measurements": "This method missed its check: for six elements, differences between mean shifts were 0.32 V off, where 0.25 was allowed and predicting no change gives 0.44. That supports a large change's direction, and not its size. The other quantities are unchecked. No measured shift was compared for Li. No measured shift was compared for V.", "limits": "There is no silicon channel, gate metal or fixed charge, and the layer was put at the interface by hand. The potentials have no explicit long-range electrostatics. PET-MAD's energies favour large dipoles more than r²SCAN's do, so it probably exaggerates differences between layers. The slab's free faces can set its gap. The melt's height is fixed by an assumed volume for each oxide, which the added thickness mostly repeats.", "note": "This is one small glass. Its step scatters from glass to glass by 0.6 to 1.2 V, depending on the layer, so only the mean of many is a prediction. A state's shares are as the DFT code divides it among the atoms, and another division would give other shares.", "zero_of_the_shifts": "The blank only adds HfO₂ to HfO₂, which should shift nothing, yet its vacuum step lies 0.26 ± 0.05 V from that of the stack with no layer, for an unknown cause. So the zero of these shifts is unsure by about that much, and those from the blank were mostly more negative than the measured ones.", "threshold_shift_of_all_cells_V": {"mean": -0.813, "standard_error": 0.087, "cells": 126, "mean_from_the_stack_with_no_layer": -0.547}, "r2SCAN": {"vacuum_step_hafnia_less_silica_eV": -0.61, "slab_gap_eV": 2.35, "highest_filled_state_shares": {"Si": 0.0, "O": 0.93, "Hf": 0.05, "Li": 0.01, "V": 0.0}, "lowest_empty_state_shares": {"Si": 0.0, "O": 0.24, "Hf": 0.03, "Li": 0.01, "V": 0.72}, "threshold_shift_V": -1.174, "largest_force_left_eV_per_angstrom": 0.092, "dopants": {"Li": {"effective_coordination_number": 3.04, "oxygen_bond_angstrom": 1.957, "share_of_its_oxygens_on_Si": 0.36, "share_of_its_oxygens_on_Hf": 0.64}, "V": {"effective_coordination_number": 3.78, "oxygen_bond_angstrom": 1.756, "share_of_its_oxygens_on_Si": 0.0, "share_of_its_oxygens_on_Hf": 0.78}}, "Si_O_Si_bridges": 43, "oxygens_on_one_Si": 10, "O_O_bonds": 0}, "structure_from_the_learned_potentials": {"cell_angstrom": [10.5, 10.5, 28.0], "elements": "Si Si Si O O Si O Si O O O O O Si O Si O Si O O O Si O O Si O O O O O Si Si Si O Si Si O Si O O O O Si O Si O O O O O Si Si O O O Si Si O O O Si O O Si O O O O O O O O O O Hf O Hf Hf Hf O O Hf O O O O O O Hf Hf O Hf Hf O O Hf Hf O O Hf Hf Hf O O O Hf O Hf O Hf Hf O O O O O Hf O O Hf O O O O O O O O O O Hf O O O O O Hf O O Hf O O O Hf O Li Li O V Li Li O O Li V O Li O O O", "tags": "0111111110000101010111011111001000110011111001111100000000010000100101112111222211211221122121221212212121112212111211221111212112112221212222211111111111111111", "positions_angstrom": [[6.223, 4.49, 6.593], [6.059, 4.354, 9.662], [8.363, 2.84, 10.661], [3.542, 2.623, 12.477], [8.155, 0.619, 13.872], [0.867, 5.669, 11.076], [0.691, 5.121, 9.537], [9.014, 9.758, 14.363], [1.721, 7.01, 10.768], [4.187, 0.811, 5.943], [7.568, 8.087, 6.044], [6.368, 3.982, 8.121], [7.666, 4.291, 5.845], [6.65, 8.511, 11.684], [9.73, 7.758, 7.526], [4.77, 2.168, 11.515], [4.166, 2.169, 8.137], [7.383, 1.929, 13.295], [9.373, 4.705, 7.78], [8.444, 2.567, 12.241], [6.495, 3.944, 16.772], [5.874, 3.939, 15.228], [4.89, 8.663, 6.398], [1.32, 3.438, 18.322], [8.953, 7.197, 12.649], [3.537, 7.678, 9.064], [5.338, 5.785, 9.664], [6.956, 9.909, 10.905], [3.679, 10.112, 8.236], [10.27, 10.38, 7.253], [7.396, 0.036, 9.48], [9.988, 9.17, 8.267], [6.169, 7.696, 6.853], [6.127, 0.39, 8.418], [5.103, 7.362, 9.463], [1.841, 2.834, 12.231], [9.416, 6.224, 5.496], [9.2, 7.764, 5.991], [9.793, 3.148, 10.05], [3.534, 7.781, 13.778], [7.932, 9.108, 15.455], [9.396, 8.743, 13.116], [2.178, 8.293, 9.872], [8.571, 9.499, 8.944], [10.389, 3.931, 8.792], [5.268, 8.043, 10.923], [7.873, 1.536, 9.838], [7.47, 4.18, 10.426], [1.439, 1.722, 11.19], [10.348, 10.126, 15.17], [9.216, 4.729, 6.15], [3.746, 9.859, 6.616], [6.428, 7.874, 8.477], [5.076, 3.48, 5.988], [2.205, 9.547, 6.076], [0.645, 10.102, 5.92], [0.906, 2.618, 6.25], [0.977, 9.071, 8.887], [0.717, 1.18, 5.448], [5.082, 3.382, 10.505], [3.995, 2.358, 6.517], [5.842, 6.102, 6.555], [2.51, 2.918, 6.125], [4.596, 0.791, 8.899], [4.391, 0.941, 10.486], [0.59, 2.769, 7.87], [10.373, 3.712, 5.574], [2.492, 9.472, 10.879], [10.183, 8.895, 5.225], [7.868, 7.462, 11.439], [5.98, 1.666, 12.468], [1.574, 4.437, 11.898], [9.841, 4.745, 20.953], [9.704, 3.73, 17.092], [8.181, 4.967, 17.476], [1.426, 2.434, 13.75], [1.092, 0.61, 21.246], [6.341, 8.518, 22.343], [2.837, 3.272, 22.345], [6.341, 9.992, 20.954], [8.136, 6.318, 19.088], [9.792, 2.328, 18.635], [6.34, 2.02, 20.76], [0.903, 0.923, 19.048], [4.401, 8.36, 18.446], [4.589, 1.975, 22.718], [1.09, 1.98, 22.718], [4.786, 0.813, 19.141], [6.21, 2.354, 18.585], [9.84, 3.274, 22.345], [2.842, 9.995, 20.96], [6.195, 7.331, 18.631], [6.337, 3.27, 22.345], [4.306, 0.307, 15.591], [1.09, 7.228, 22.719], [9.844, 8.523, 22.347], [6.608, 7.41, 14.937], [2.841, 2.022, 20.76], [6.274, 8.564, 13.233], [4.59, 0.608, 21.245], [4.588, 5.857, 21.238], [8.121, 10.371, 17.248], [6.344, 7.268, 20.756], [2.913, 10.488, 17.822], [8.086, 1.975, 22.716], [0.937, 10.195, 17.047], [1.215, 4.338, 15.671], [2.787, 1.859, 18.533], [8.091, 7.225, 22.712], [1.09, 5.862, 21.242], [4.87, 10.065, 17.39], [1.086, 4.422, 22.772], [7.943, 3.531, 18.889], [1.913, 1.597, 16.337], [4.361, 3.11, 18.294], [4.589, 4.416, 22.766], [2.83, 7.123, 18.65], [1.069, 6.06, 19.205], [9.846, 2.024, 20.762], [2.841, 8.521, 22.345], [5.014, 8.473, 15.816], [6.418, 1.055, 17.062], [10.102, 6.231, 11.974], [2.178, 8.971, 15.795], [8.089, 4.418, 22.768], [8.209, 6.594, 13.946], [9.843, 9.995, 20.958], [3.036, 10.416, 13.589], [4.665, 5.972, 19.087], [6.34, 4.742, 20.953], [10.101, 7.425, 18.665], [8.152, 0.942, 19.085], [4.592, 7.223, 22.712], [2.839, 7.272, 20.758], [9.851, 7.274, 20.759], [9.736, 1.147, 17.035], [8.089, 5.857, 21.241], [9.603, 9.143, 17.807], [2.837, 4.744, 20.957], [8.09, 0.607, 21.245], [4.592, 9.665, 22.77], [8.089, 9.667, 22.771], [1.093, 9.67, 22.775], [3.138, 1.732, 14.749], [1.364, 8.446, 18.284], [0.317, 2.424, 15.461], [3.757, 8.854, 12.13], [6.749, 9.167, 18.122], [0.986, 4.815, 17.171], [3.707, 6.055, 14.649], [4.243, 4.76, 17.628], [6.957, 6.622, 16.868], [6.993, 3.058, 14.395], [1.806, 0.517, 9.897], [3.501, 9.133, 14.783], [5.64, 5.505, 14.764], [1.701, 0.056, 12.246], [4.413, 3.235, 15.191], [10.028, 6.121, 17.135], [2.598, 5.768, 17.169]]}, "structure_after_r2SCAN": {"cell_angstrom": [10.5, 10.5, 28.0], "elements": "Si Si Si O O Si O Si O O O O O Si O Si O Si O O O Si O O Si O O O O O Si Si Si O Si Si O Si O O O O Si O Si O O O O O Si Si O O O Si Si O O O Si O O Si O O O O O O O O O O Hf O Hf Hf Hf O O Hf O O O O O O Hf Hf O Hf Hf O O Hf Hf O O Hf Hf Hf O O O Hf O Hf O Hf Hf O O O O O Hf O O Hf O O O O O O O O O O Hf O O O O O Hf O O Hf O O O Hf O Li Li O V Li Li O O Li V O Li O O O", "tags": "0111111110000101010111011111001000110011111001111100000000010000100101112111222211211221122121221212212121112212111211221111212112112221212222211111111111111111", "positions_angstrom": [[6.223, 4.49, 6.593], [6.1, 4.377, 9.661], [8.385, 2.858, 10.601], [3.601, 2.67, 12.425], [8.241, 0.623, 13.83], [0.915, 5.666, 11.005], [0.751, 5.117, 9.47], [9.155, 9.768, 14.247], [1.777, 7.003, 10.729], [4.187, 0.811, 5.943], [7.568, 8.087, 6.044], [6.368, 3.982, 8.121], [7.666, 4.291, 5.845], [6.724, 8.582, 11.621], [9.73, 7.758, 7.526], [4.831, 2.159, 11.498], [4.166, 2.169, 8.137], [7.453, 1.916, 13.25], [9.373, 4.705, 7.78], [8.481, 2.501, 12.149], [6.677, 4.043, 16.633], [6.02, 4.01, 15.108], [4.89, 8.663, 6.398], [1.532, 3.556, 18.136], [9.023, 7.232, 12.526], [3.569, 7.69, 9.053], [5.359, 5.799, 9.702], [7.013, 10.004, 10.891], [3.679, 10.112, 8.236], [10.27, 10.38, 7.253], [7.422, 0.082, 9.442], [9.988, 9.17, 8.267], [6.169, 7.696, 6.853], [6.127, 0.39, 8.418], [5.126, 7.375, 9.469], [1.895, 2.852, 12.162], [9.416, 6.224, 5.496], [9.2, 7.764, 5.991], [9.842, 3.174, 10.074], [3.699, 7.849, 13.632], [8.111, 9.098, 15.349], [9.506, 8.77, 12.978], [2.204, 8.299, 9.856], [8.571, 9.499, 8.944], [10.389, 3.931, 8.792], [5.322, 8.119, 10.889], [7.909, 1.599, 9.704], [7.525, 4.226, 10.402], [1.522, 1.747, 11.105], [10.493, 10.147, 15.033], [9.216, 4.729, 6.15], [3.746, 9.859, 6.616], [6.428, 7.874, 8.477], [5.076, 3.48, 5.988], [2.205, 9.547, 6.076], [0.645, 10.102, 5.92], [0.906, 2.618, 6.25], [0.977, 9.071, 8.887], [0.717, 1.18, 5.448], [5.164, 3.358, 10.486], [3.995, 2.358, 6.517], [5.842, 6.102, 6.555], [2.51, 2.918, 6.125], [4.596, 0.791, 8.899], [4.434, 0.926, 10.49], [0.59, 2.769, 7.87], [10.373, 3.712, 5.574], [2.502, 9.493, 10.845], [10.183, 8.895, 5.225], [7.924, 7.525, 11.332], [6.014, 1.658, 12.48], [1.627, 4.454, 11.841], [10.084, 4.872, 20.766], [9.926, 3.835, 16.883], [8.404, 5.064, 17.298], [1.496, 2.422, 13.669], [1.335, 0.737, 21.059], [6.584, 8.646, 22.156], [3.08, 3.399, 22.158], [6.584, 10.119, 20.766], [8.384, 6.429, 18.902], [10.025, 2.448, 18.444], [6.583, 2.147, 20.573], [1.133, 1.039, 18.866], [4.637, 8.493, 18.316], [4.832, 2.102, 22.531], [1.333, 2.107, 22.531], [5.029, 0.937, 18.958], [6.44, 2.465, 18.398], [10.083, 3.401, 22.158], [3.085, 10.122, 20.772], [6.423, 7.451, 18.469], [6.58, 3.398, 22.158], [4.515, 0.396, 15.412], [1.334, 7.355, 22.532], [10.086, 8.65, 22.16], [6.742, 7.467, 14.832], [3.084, 2.15, 20.572], [6.389, 8.659, 13.169], [4.833, 0.735, 21.058], [4.831, 5.984, 21.051], [8.355, 10.476, 17.074], [6.586, 7.396, 20.569], [3.148, 10.595, 17.673], [8.329, 2.103, 22.529], [1.153, 10.294, 16.911], [1.48, 4.459, 15.484], [3.019, 1.976, 18.351], [8.334, 7.352, 22.525], [1.333, 5.989, 21.055], [5.093, 10.176, 17.226], [1.329, 4.549, 22.584], [8.184, 3.647, 18.71], [2.112, 1.692, 16.206], [4.58, 3.229, 18.132], [4.832, 4.544, 22.579], [3.072, 7.247, 18.463], [1.31, 6.173, 19.014], [10.089, 2.152, 20.574], [3.084, 8.648, 22.158], [5.161, 8.549, 15.696], [6.65, 1.16, 16.878], [10.132, 6.236, 11.848], [2.366, 9.065, 15.639], [8.332, 4.545, 22.58], [8.3, 6.623, 13.822], [10.086, 10.122, 20.771], [3.213, 10.485, 13.434], [4.892, 6.092, 18.904], [6.582, 4.869, 20.766], [10.329, 7.524, 18.482], [8.383, 1.055, 18.896], [4.835, 7.35, 22.524], [3.082, 7.399, 20.571], [10.094, 7.401, 20.572], [9.966, 1.262, 16.856], [8.332, 5.984, 21.053], [9.827, 9.265, 17.688], [3.08, 4.872, 20.769], [8.333, 0.734, 21.058], [4.836, 9.792, 22.583], [8.332, 9.794, 22.584], [1.336, 9.798, 22.588], [3.303, 1.796, 14.609], [1.591, 8.556, 18.113], [0.48, 2.565, 15.372], [3.861, 9.019, 12.028], [6.977, 9.272, 17.941], [1.223, 4.938, 16.981], [3.844, 6.079, 14.434], [4.479, 4.886, 17.453], [7.144, 6.695, 16.719], [7.131, 3.117, 14.288], [1.764, 0.483, 9.856], [3.69, 9.203, 14.634], [5.77, 5.567, 14.633], [1.738, 0.099, 12.232], [4.566, 3.302, 15.066], [10.265, 6.229, 16.941], [2.837, 5.886, 16.985]]}, "run_times": ["melt and quench of 2 cells with the learned potential PET-MAD, 64 runs (160 atoms): 2,052 to 5,844 s each on 4 vCPUs (AMD EPYC, Intel Xeon).", "r²SCAN relaxation, 127 runs (160 atoms): 99 to 671 s each on 16 vCPUs (AMD EPYC, Intel Xeon).", "HSE06 single point, 4 runs (160 atoms): 463 to 882 s each on 16 vCPUs (AMD EPYC, Intel Xeon)."]}